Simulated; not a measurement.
{"formula": "Y2CrGaC", "space_group": "P4/mmm", "property": "magnetic ground state among collinear orders", "method": {"name": "r²SCAN", "program": "dft", "known_error": "On metals of V to Ni other than oxides and halides in our tests, it told rightly whether a magnet has a net moment or is an antiferromagnet in 82 of 96, made strong magnets' net moments 14% too large on average, and gave moments to 13 of 22 that have no magnetic order. Its competing phases and elements may have used any of our builds. Put on one zero, their energies agreed within 0.13 meV per atom in nine of ten, but about one magnetic run in fifty ended in another state."}, "notes": ["The moments are spins alone, and a site's is that within a sphere whose radius is about 0.4 of its atom's shortest bond.", "r²SCAN puts the magnetic metals Cr, Fe and Co too low in energy beside many of their compounds, so one that has been made can seem unstable, most of all where that element is among its competing phases.", "Plain r²SCAN's moments in the antiferromagnetic metals that we tested were about right where the measured ones are large, but 1 to 2 μB too high where those are about 2 μB or less. Plain r²SCAN also gives moments, small or large, to many metals that have no magnetic order."], "caution": "Some of these results are doubtful; see the notes after them.", "values": {"magnetic_order": "antiferromagnetic", "kind_of_order_is_decided_in_this_method": true, "net_moment_μB_per_formula_unit": 0.0, "site_moments_μB": {"Cr": [2.34, -2.34], "C": [0.24, -0.24]}, "list_of_orders": [{"order": "the ground state's order (spins opposed in none of the Cr–Cr pairs at 3.96 Å and all at 4.94 Å)", "energy_meV_per_magnetic_atom": -35}, {"order": "parallel spins", "energy_meV_per_magnetic_atom": 0}, {"order": "spins opposed in none of the Cr–Cr pairs at 3.96 Å and half at 4.94 Å", "energy_meV_per_magnetic_atom": 62}, {"order": "spins opposed in all of the Cr–Cr pairs at 3.96 Å and all at 4.94 Å", "energy_meV_per_magnetic_atom": 71}]}, "structure": {"cell": {"a": 4.958, "c": 3.918}, "sites": [["Y", "2e", 0, 0.5, 0.5], ["Cr", "1a", 0, 0, 0], ["Ga", "1c", 0.5, 0.5, 0], ["C", "1b", 0, 0, 0.5]], "relaxed_in": "r²SCAN", "starting_structure": "a calculated one from the Alexandria database"}, "ground_state": {"method": "r²SCAN", "program": "dft", "energy_above_hull_meV_per_atom": 52}, "notes_on_the_results": {"notes": ["By their coarse meshes of k-points, the list's energies can be several meV off.", "Spins are parallel out to 3.92 Å, and opposed in all of the Cr–Cr pairs at 4.96 Å and in all at 6.32 Å. The spins form alternating (110) layers, 3.5 Å apart.", "This is the lowest state found from seven collinear starts. The list's distances and energies, per Cr, are from rougher runs with fewer k-points, on the structure relaxed from parallel spins. With the two compared states relaxed and with the full k-points, this state lies 40 meV per Cr below parallel spins. The list leaves out further states, from +93 up."]}}